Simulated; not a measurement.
{"material": "amorphous SiO₂/largely crystalline HfO₂ with an oxide layer of 75% Zr and 25% Sr", "family": "dipole layers between amorphous silica and largely crystalline hafnia", "design": {"dopant": "Sr", "codopant": "Zr", "share": 75}, "added_cations_1e14_per_cm2": {"Sr": 1.81, "Zr": 5.44}, "method": "Learned potentials made this structure. NEP89 quenched the two films, and PET-MAD relaxed them, and then, with every mass set to 25 u, melted the middle of the stack at 5000 K, held it at 3200 K for 4.5 ps, cooled it to 1400 K in 9 ps and then to 100 K, and relaxed it. r²SCAN at 500 eV (PAW, Γ point, dipole correction) then relaxed it for up to 12 steps, towards 0.12 eV/Å. Atoms tagged 0 stayed where the potentials put them, and those tagged 2 moved as one body. The undoped stacks' and crystalline oxides' values were calculated beforehand in the DFT code, with the same PAW files. A threshold shift is the vacuum step of a blank, which is the same stack with a layer of HfO₂, less this stack's.", "check_against_measurements": "This method missed its check: for six elements, differences between mean shifts were 0.32 V off, where 0.25 was allowed and predicting no change gives 0.44. That supports a large change's direction, and not its size. The other quantities are unchecked. Measured with Sr alone, in other stacks: the most negative of five caps of unknown dose (Kirsch et al., Applied Physics Letters, 2008), whose shifts were 0.25 to 0.6 V in size (Sivasubramani et al., VLSI Symposium 2007). No measured shift was compared for Zr.", "limits": "There is no silicon channel, gate metal or fixed charge, and the layer was put at the interface by hand. The potentials have no explicit long-range electrostatics. PET-MAD's energies favour large dipoles more than r²SCAN's do, so it probably exaggerates differences between layers. The slab's free faces can set its gap. The melt's height is fixed by an assumed volume for each oxide, which the added thickness mostly repeats.", "note": "This is one small glass. Its step scatters from glass to glass by 0.6 to 1.2 V, depending on the layer, so only the mean of many is a prediction. A state's shares are as the DFT code divides it among the atoms, and another division would give other shares.", "zero_of_the_shifts": "The blank only adds HfO₂ to HfO₂, which should shift nothing, yet its vacuum step lies 0.26 ± 0.05 V from that of the stack with no layer, for an unknown cause. So the zero of these shifts is unsure by about that much, and those from the blank were mostly more negative than the measured ones.", "threshold_shift_of_all_cells_V": {"mean": -0.429, "standard_error": 0.064, "cells": 127, "mean_from_the_stack_with_no_layer": -0.161}, "r2SCAN": {"vacuum_step_hafnia_less_silica_eV": -1.822, "slab_gap_eV": 4.448, "highest_filled_state_shares": {"Si": 0.0, "O": 0.95, "Hf": 0.04, "Zr": 0.0, "Sr": 0.0}, "lowest_empty_state_shares": {"Si": 0.0, "O": 0.36, "Hf": 0.16, "Zr": 0.47, "Sr": 0.01}, "threshold_shift_V": -0.153, "largest_force_left_eV_per_angstrom": 0.084, "dopants": {"Sr": {"effective_coordination_number": 6.41, "oxygen_bond_angstrom": 2.636, "share_of_its_oxygens_on_Si": 0.67, "share_of_its_oxygens_on_Hf": 0.33}, "Zr": {"effective_coordination_number": 5.18, "oxygen_bond_angstrom": 2.071, "share_of_its_oxygens_on_Si": 0.42, "share_of_its_oxygens_on_Hf": 0.46}}, "Si_O_Si_bridges": 42, "oxygens_on_one_Si": 12, "O_O_bonds": 0}, "structure_from_the_learned_potentials": {"cell_angstrom": [10.5, 10.5, 29.0], "elements": "Si Si O O O Si O Si Si O O Si O O Si O O O O O O Si O O Si Si Si Si O O O Si O O O O Si O Si O O O O O Si O O O Si O O Si O Si O O Si O O O Si O Si O O O O O Si O Si O O O O Hf O Hf O Hf O O Hf O Hf Hf O O Hf O O O Hf O Hf O Hf O O O Hf O Hf O Hf Hf O Hf O O O O O O O O O O O O Hf O O O O Hf Hf O O Hf O O O Hf Hf Hf O Hf O O Hf O O O O Zr O O Zr O O Sr Zr O O Zr O Sr O Zr O O Zr O O O", "tags": "0110110001000111101101101011110110011101111111001001001110100000110001002121111122221222211212122111112211122121112121212212121212222122211122111111111111111111111111", "positions_angstrom": [[5.265, 9.789, 6.114], [7.549, 5.778, 9.17], [1.366, 5.001, 13.597], [4.364, 3.748, 6.519], [8.61, 5.21, 10.275], [1.037, 6.532, 14.052], [2.082, 4.79, 7.169], [4.171, 7.804, 8.127], [0.012, 1.104, 6.841], [3.158, 4.172, 11.868], [4.382, 6.175, 7.847], [0.307, 8.926, 5.849], [2.952, 1.602, 7.324], [7.171, 1.658, 12.596], [9.332, 9.154, 11.064], [9.184, 3.365, 13.388], [7.418, 6.397, 12.526], [5.263, 8.869, 7.491], [9.72, 2.863, 10.8], [8.331, 10.403, 10.82], [6.665, 4.502, 8.64], [6.18, 7.004, 11.578], [1.782, 2.931, 9.07], [0.81, 10.486, 5.952], [10.078, 0.343, 14.245], [8.231, 9.89, 6.086], [1.399, 9.116, 12.637], [8.461, 7.234, 13.485], [1.64, 7.532, 12.955], [3.634, 1.23, 15.592], [0.596, 0.721, 8.339], [7.159, 1.01, 11.099], [9.8, 0.918, 12.76], [3.448, 6.298, 5.478], [4.139, 8.991, 5.188], [8.842, 8.472, 12.484], [1.62, 4.236, 12.192], [7.372, 2.193, 9.988], [2.056, 1.378, 8.657], [4.914, 6.037, 11.87], [9.277, 8.249, 9.706], [0.508, 1.387, 15.08], [6.63, 6.826, 10.014], [5.414, 3.934, 13.334], [9.969, 4.36, 10.198], [1.109, 2.74, 12.517], [1.498, 8.148, 5.058], [10.365, 4.466, 8.646], [10.013, 2.456, 12.338], [6.758, 9.815, 5.428], [2.825, 8.132, 7.269], [6.22, 3.189, 9.474], [8.307, 6.558, 7.939], [2.994, 7.885, 5.661], [3.991, 8.159, 9.668], [2.879, 0.496, 9.724], [4.727, 4.45, 11.969], [8.932, 0.849, 6.478], [0.438, 9.378, 11.345], [9.318, 9.075, 5.16], [3.603, 5.219, 6.739], [0.397, 2.699, 6.73], [4.455, 2.186, 7.125], [5.073, 0.924, 6.288], [5.396, 3.688, 10.747], [0.689, 4.977, 11.09], [5.297, 2.321, 8.524], [10.45, 8.149, 7.268], [1.056, 3.74, 7.839], [5.667, 8.474, 11.977], [9.045, 8.014, 8.097], [8.076, 9.159, 7.519], [2.07, 5.796, 23.882], [7.565, 7.554, 14.807], [9.066, 5.796, 23.879], [0.259, 5.889, 19.77], [7.464, 4.974, 18.035], [3.828, 6.125, 19.856], [2.004, 7.131, 20.002], [9.113, 8.503, 18.654], [9.059, 2.986, 23.938], [2.065, 0.545, 23.888], [0.317, 1.837, 23.516], [0.321, 0.584, 21.932], [1.904, 0.601, 16.267], [9.073, 9.675, 22.419], [9.071, 0.547, 23.89], [0.316, 3.31, 22.13], [3.818, 7.085, 23.514], [9.262, 1.912, 19.806], [5.502, 7.352, 19.587], [5.568, 8.235, 23.941], [7.154, 6.053, 19.776], [5.564, 0.545, 23.875], [1.911, 8.575, 18.474], [7.326, 0.578, 21.932], [2.069, 4.423, 22.411], [8.966, 4.641, 20.238], [5.188, 4.742, 16.093], [1.995, 4.636, 20.277], [7.504, 0.688, 19.839], [5.636, 10.396, 20.191], [9.063, 4.421, 22.412], [7.304, 5.832, 21.932], [8.709, 3.392, 18.497], [3.749, 0.664, 19.79], [0.211, 9.798, 18.393], [5.561, 4.425, 22.415], [2.07, 2.988, 23.939], [8.95, 7.129, 20.065], [2.068, 8.238, 23.94], [1.998, 9.215, 16.532], [0.251, 4.29, 18.3], [7.025, 2.08, 18.459], [7.322, 8.556, 22.129], [4.006, 2.15, 18.37], [5.563, 5.793, 23.893], [9.081, 9.847, 20.334], [3.806, 0.576, 21.927], [1.251, 1.608, 17.878], [5.569, 9.667, 22.411], [5.561, 2.986, 23.939], [3.499, 7.278, 17.947], [3.819, 8.552, 22.122], [8.984, 2.445, 16.773], [3.813, 1.836, 23.508], [2.158, 3.367, 18.634], [3.815, 3.3, 22.114], [5.56, 4.862, 20.322], [7.317, 7.085, 23.516], [0.321, 8.556, 22.119], [0.322, 5.833, 21.927], [7.311, 3.306, 22.12], [0.439, 0.762, 19.78], [0.321, 7.089, 23.51], [2.07, 9.674, 22.413], [3.822, 5.829, 21.93], [5.334, 8.527, 17.766], [2.063, 9.893, 20.222], [5.978, 9.994, 16.548], [7.314, 1.839, 23.51], [9.073, 8.236, 23.942], [2.095, 1.965, 20.159], [7.37, 7.534, 17.831], [7.937, 10.136, 18.171], [6.91, 6.041, 16.221], [3.775, 9.751, 18.388], [0.618, 9.608, 13.999], [7.601, 0.889, 16.579], [1.8, 6.477, 15.487], [6.35, 2.169, 15.514], [0.058, 3.831, 15.497], [4.088, 9.783, 10.787], [2.885, 9.72, 12.43], [8.721, 0.067, 15.083], [4.525, 2.739, 16.494], [5.672, 0.418, 10.868], [5.555, 9.154, 14.31], [5.138, 7.3, 16.109], [3.476, 5.819, 16.49], [7.863, 4.726, 15.172], [0.207, 7.251, 18.19], [7.151, 3.213, 13.928], [3.599, 4.856, 18.334], [9.893, 6.613, 14.056], [2.667, 3.736, 16.408]]}, "structure_after_r2SCAN": {"cell_angstrom": [10.5, 10.5, 29.0], "elements": "Si Si O O O Si O Si Si O O Si O O Si O O O O O O Si O O Si Si Si Si O O O Si O O O O Si O Si O O O O O Si O O O Si O O Si O Si O O Si O O O Si O Si O O O O O Si O Si O O O O Hf O Hf O Hf O O Hf O Hf Hf O O Hf O O O Hf O Hf O Hf O O O Hf O Hf O Hf Hf O Hf O O O O O O O O O O O O Hf O O O O Hf Hf O O Hf O O O Hf Hf Hf O Hf O O Hf O O O O Zr O O Zr O O Sr Zr O O Zr O Sr O Zr O O Zr O O O", "tags": "0110110001000111101101101011110110011101111111001001001110100000110001002121111122221222211212122111112211122121112121212212121212222122211122111111111111111111111111", "positions_angstrom": [[5.265, 9.789, 6.114], [7.524, 5.798, 9.168], [1.566, 5.21, 13.537], [4.364, 3.748, 6.519], [8.59, 5.253, 10.276], [1.017, 6.694, 13.941], [2.082, 4.79, 7.169], [4.171, 7.804, 8.127], [0.012, 1.104, 6.841], [3.085, 4.137, 11.664], [4.382, 6.175, 7.847], [0.307, 8.926, 5.849], [2.952, 1.602, 7.324], [7.083, 1.692, 12.691], [9.235, 9.204, 11.03], [9.072, 3.543, 13.332], [7.303, 6.364, 12.557], [5.263, 8.869, 7.491], [9.724, 2.922, 10.791], [8.18, 10.418, 10.892], [6.665, 4.502, 8.64], [6.095, 7.026, 11.574], [1.781, 2.931, 9.07], [0.81, 10.486, 5.952], [9.99, 0.494, 14.257], [8.231, 9.89, 6.086], [1.257, 9.293, 12.586], [8.433, 7.201, 13.422], [1.478, 7.696, 12.794], [3.516, 1.685, 15.507], [0.596, 0.721, 8.339], [7.066, 1.081, 11.171], [9.71, 1.071, 12.773], [3.448, 6.298, 5.478], [4.139, 8.991, 5.188], [8.762, 8.439, 12.412], [1.605, 4.345, 12.169], [7.342, 2.217, 10.037], [2.056, 1.378, 8.657], [4.792, 6.09, 11.802], [9.233, 8.282, 9.698], [0.413, 1.551, 15.072], [6.6, 6.834, 10.023], [5.23, 4.023, 13.318], [9.954, 4.416, 10.188], [1.016, 2.917, 12.642], [1.498, 8.148, 5.058], [10.365, 4.466, 8.646], [9.944, 2.598, 12.354], [6.758, 9.815, 5.428], [2.825, 8.132, 7.269], [6.203, 3.205, 9.475], [8.307, 6.558, 7.939], [2.994, 7.885, 5.661], [3.983, 8.18, 9.666], [2.884, 0.495, 9.71], [4.622, 4.501, 11.903], [8.932, 0.849, 6.478], [0.298, 9.567, 11.303], [9.318, 9.075, 5.16], [3.603, 5.219, 6.739], [0.397, 2.699, 6.73], [4.455, 2.186, 7.125], [5.073, 0.924, 6.288], [5.434, 3.743, 10.764], [0.628, 5.074, 11.105], [5.297, 2.321, 8.524], [10.45, 8.149, 7.268], [1.056, 3.74, 7.839], [5.654, 8.512, 11.983], [9.045, 8.014, 8.097], [8.076, 9.159, 7.519], [1.982, 6.318, 23.826], [7.654, 7.732, 14.745], [8.978, 6.318, 23.822], [0.182, 6.346, 19.714], [7.4, 5.402, 17.98], [3.758, 6.613, 19.778], [1.933, 7.606, 19.954], [9.022, 8.953, 18.603], [8.971, 3.508, 23.882], [1.977, 1.067, 23.832], [0.229, 2.359, 23.46], [0.233, 1.106, 21.876], [1.865, 0.983, 16.282], [8.984, 10.197, 22.362], [8.983, 1.069, 23.834], [0.228, 3.832, 22.074], [3.73, 7.608, 23.458], [9.183, 2.382, 19.744], [5.425, 7.83, 19.488], [5.479, 8.758, 23.885], [7.073, 6.531, 19.699], [5.475, 1.067, 23.818], [1.831, 9.017, 18.42], [7.238, 1.1, 21.876], [1.981, 4.945, 22.355], [8.882, 5.116, 20.174], [5.093, 5.112, 16.009], [1.903, 5.116, 20.215], [7.419, 1.164, 19.798], [5.542, 10.905, 20.164], [8.975, 4.943, 22.356], [7.216, 6.354, 21.876], [8.668, 3.847, 18.43], [3.669, 1.125, 19.712], [0.117, 10.259, 18.325], [5.473, 4.948, 22.359], [1.982, 3.51, 23.883], [8.859, 7.609, 20.023], [1.98, 8.76, 23.884], [1.907, 9.603, 16.478], [0.166, 4.737, 18.244], [6.962, 2.527, 18.387], [7.234, 9.078, 22.073], [3.926, 2.594, 18.29], [5.475, 6.316, 23.837], [9.002, 10.336, 20.278], [3.718, 1.098, 21.871], [1.158, 2.068, 17.833], [5.481, 10.189, 22.355], [5.472, 3.508, 23.883], [3.408, 7.735, 17.858], [3.731, 9.074, 22.065], [8.946, 2.828, 16.726], [3.725, 2.358, 23.452], [2.089, 3.831, 18.574], [3.727, 3.822, 22.058], [5.482, 5.357, 20.263], [7.229, 7.607, 23.46], [0.233, 9.078, 22.063], [0.234, 6.355, 21.871], [7.222, 3.828, 22.064], [0.361, 1.233, 19.714], [0.233, 7.612, 23.454], [1.982, 10.196, 22.357], [3.734, 6.351, 21.874], [5.275, 8.956, 17.601], [1.982, 10.372, 20.149], [5.954, 10.372, 16.375], [7.225, 2.361, 23.454], [8.985, 8.758, 23.886], [2.02, 2.442, 20.102], [7.308, 7.957, 17.762], [7.766, 10.544, 18.165], [6.83, 6.367, 16.16], [3.711, 10.22, 18.295], [0.441, 9.71, 13.957], [7.537, 1.311, 16.588], [1.701, 6.807, 15.4], [6.294, 2.512, 15.482], [0.046, 4.076, 15.394], [4.029, 9.792, 10.834], [2.73, 9.896, 12.378], [8.595, 0.298, 15.074], [4.431, 3.144, 16.395], [5.568, 0.501, 11.006], [6.366, 9.824, 13.977], [5.12, 7.628, 16.07], [3.41, 6.245, 16.414], [7.722, 4.982, 15.098], [0.123, 7.701, 18.156], [7.052, 3.488, 13.866], [3.526, 5.322, 18.279], [9.869, 6.544, 13.928], [2.572, 4.165, 16.382]]}, "run_times": ["melt and quench of 2 cells with the learned potential PET-MAD, 64 runs (166 atoms): 2,000 to 5,212 s each on 4 vCPUs (AMD EPYC, Intel Xeon).", "r²SCAN relaxation, 128 runs (166 atoms): 101 to 847 s each on 16 vCPUs (AMD EPYC, Intel Xeon).", "HSE06 single point, 4 runs (166 atoms): 490 to 643 s each on 16 vCPUs (AMD EPYC)."]}